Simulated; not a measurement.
{"series": "On bare bixbyite Sc₂O₃(111), one Sc atom takes 3 of an anionic ligand", "what_changes": "the ligand", "about": "These values are gathered from the members' own records, and the series may have further members that aren't given here. A pair of members is compared in the methods that have both. The methods disagree on it if two put it in opposite orders, each by more than any stated margin, and it's otherwise too close to tell if one is within that margin. Signs are counted likewise. A percentage is null where the mean size is within the margin. Agreement between methods doesn't show that they're right.", "quantities": [{"quantity": "the energy to take up the last ligand from its acid, in eV", "methods_and_checks": ["A model of a step in thermal atomic layer etching. Materials and reagents are varied systematically, so this pair needn't be a known or workable etch. Each value is the energy of its equation's right side less the left, so a large positive one is a very unfavourable step. What isn't in square brackets is a gas. Each gas is the one written molecule, though some would condense or form dimers, as those of Al and Ga do strongly. Plane-wave PAW DFT, with no zero-point terms. Learned potentials proposed the structures, r²SCAN+rVV10 converged them, and any other method is a single point on those. RPBE has no dispersion term, so can put a state that dispersion binds, as it does a large adsorbed molecule, far too high. This sort missed our check against whether acetylacetone etches oxide powders continuously, a little or not at all, which tests only an order. Over 9 cases, the energy of an atom's whole removal from one flat face in r²SCAN+rVV10 put 7 of 20 like pairs (35%) in the measured order, where the mark was 75% and chance gives 50%. So these energies alone don't tell which oxides an acid etches. No other acid was tested. Split afterwards, 4 of 6 pairs of one valence were right, but only 3 of the other 14. The likely reason is that these energies lack the entropy of the gas that is used up, and so favour a metal that takes more ligands. With two or more ligands on the atom, one search alone can miss a far lower form. "], "members": [{"member": "CF₃COO", "note": "[Sc with 2 CF₃COO, 2 H] + CF₃COOH → [Sc with 3 CF₃COO, 3 H]. With 2 CF₃COO, 1 of the surface's own O has changed site. That state's energy includes this, on which the methods can differ much. With 3 CF₃COO, 2 of the surface's own O have changed site. That state's energy includes this, on which the methods can differ much. By a learned potential, the surface with 2 CF₃COO on its Sc atom and 2 H on its O atoms is metastable by about 0.8 eV.", "r²SCAN+rVV10": -1.96, "HSE06-D3(BJ)": -1.66, "rev-vdW-DF2": -1.56, "RPBE": -0.19, "ωB97M-V": -1.94}, {"member": "CH₃COO", "note": "[Sc with 2 CH₃COO, 2 H] + CH₃COOH → [Sc with 3 CH₃COO, 3 H]. With 2 CH₃COO, 1 of the surface's own O has changed site. That state's energy includes this, on which the methods can differ much. With 3 CH₃COO, 2 of the surface's own O have changed site. That state's energy includes this, on which the methods can differ much. By a learned potential, the surface with 3 CH₃COO on its Sc atom and 3 H on its O atoms is metastable by about 0.8 eV.", "r²SCAN+rVV10": -1.97, "HSE06-D3(BJ)": -1.79, "rev-vdW-DF2": -1.65, "RPBE": -0.47, "ωB97M-V": -2.03}, {"member": "HCOO", "note": "[Sc with 2 HCOO, 2 H] + HCOOH → [Sc with 3 HCOO, 3 H]. With 2 HCOO, 1 of the surface's own O has changed site. That state's energy includes this, on which the methods can differ much. With 3 HCOO, 2 of the surface's own O have changed site. That state's energy includes this, on which the methods can differ much. By a learned potential, the surface with 3 HCOO on its Sc atom and 3 H on its O atoms is metastable by about 0.6 eV.", "r²SCAN+rVV10": -1.8, "HSE06-D3(BJ)": -1.61, "rev-vdW-DF2": -1.49, "RPBE": -0.57, "ωB97M-V": -1.82}, {"member": "Me₂amd", "note": "[Sc with 2 Me₂amd, 2 H] + H(Me₂amd) → [Sc with 3 Me₂amd, 3 H]. With 3 Me₂amd, the Sc atom has moved 2.4 Å from its site, and is already partly removed. Me₂amd is N,N'-dimethylacetamidinate. By a learned potential, the surface with 2 Me₂amd on its Sc atom and 2 H on its O atoms is metastable by about 1.9 eV.", "r²SCAN+rVV10": -0.64, "HSE06-D3(BJ)": -0.71, "rev-vdW-DF2": -0.47, "RPBE": 0.78, "ωB97M-V": -0.71}, {"member": "OCH₃", "note": "[Sc with 2 OCH₃, 2 H] + CH₃OH → [Sc with 3 OCH₃, 3 H]. With 2 OCH₃, 2 of the surface's own O have changed site. That state's energy includes this, on which the methods can differ much. With 3 OCH₃, 3 of the surface's own O have changed site. That state's energy includes this, on which the methods can differ much. By a learned potential, the surface with 2 OCH₃ on its Sc atom and 2 H on its O atoms is metastable by about 0.4 eV.", "r²SCAN+rVV10": -1.26, "HSE06-D3(BJ)": -1.19, "rev-vdW-DF2": -1.09, "RPBE": -0.41, "ωB97M-V": -1.3}, {"member": "acac", "note": "[Sc with 2 acac, 2 H] + Hacac → [Sc with 3 acac, 3 H]. With 2 acac, 1 of the surface's own O has changed site. That state's energy includes this, on which the methods can differ much. With 2 acac, a ligand is mainly bonded to a neighbouring Sc atom. With 3 acac, the Sc atom has moved 2.3 Å from its site, and is already partly removed. acac is acetylacetonate. By a learned potential, the surface with 3 acac on its Sc atom and 3 H on its O atoms is metastable by about 1.4 eV. Its own record lists a doubt.", "r²SCAN+rVV10": -1.26, "HSE06-D3(BJ)": -1.35, "rev-vdW-DF2": -1.07, "RPBE": -0.08, "ωB97M-V": -1.31}, {"member": "hfac", "note": "[Sc with 2 hfac, 2 H] + Hhfac → [Sc with 3 hfac, 3 H]. With 2 hfac, 1 of the surface's own O has changed site. That state's energy includes this, on which the methods can differ much. With 2 hfac, a ligand is mainly bonded to a neighbouring Sc atom. With 3 hfac, the Sc atom has moved 2.3 Å from its site, and is already partly removed. hfac is hexafluoroacetylacetonate. By a learned potential, the surface with 3 hfac on its Sc atom and 3 H on its O atoms is metastable by about 1.2 eV. Its own record lists a doubt.", "r²SCAN+rVV10": -2.06, "HSE06-D3(BJ)": -1.89, "rev-vdW-DF2": -1.58, "RPBE": -0.16, "ωB97M-V": -2.04}], "agreement": {"margin": 0.03, "all methods but RPBE": {"on_each_member's_sign": {"agree": 7, "disagree": 0}, "on_each_pair's_order": {"agree": 17, "disagree": 1, "too_close_to_tell": 3}}, "all methods": {"on_each_member's_sign": {"agree": 6, "disagree": 1}, "on_each_pair's_order": {"agree": 12, "disagree": 7, "too_close_to_tell": 2}}, "HSE06-D3(BJ) against r²SCAN+rVV10": {"on_each_member's_sign": {"agree": 7, "disagree": 0}, "on_each_pair's_order": {"agree": 19, "disagree": 0, "too_close_to_tell": 2}, "mean_difference": 0.107, "mean_absolute_difference_as_percent_of_the_mean_size": 9.8, "mean_absolute_difference_in_changes_between_members_as_percent_of_their_mean_size": 28.2}, "rev-vdW-DF2 against r²SCAN+rVV10": {"on_each_member's_sign": {"agree": 7, "disagree": 0}, "on_each_pair's_order": {"agree": 17, "disagree": 1, "too_close_to_tell": 3}, "mean_difference": 0.291, "mean_absolute_difference_as_percent_of_the_mean_size": 18.6, "mean_absolute_difference_in_changes_between_members_as_percent_of_their_mean_size": 23.8}, "ωB97M-V against r²SCAN+rVV10": {"on_each_member's_sign": {"agree": 7, "disagree": 0}, "on_each_pair's_order": {"agree": 18, "disagree": 0, "too_close_to_tell": 3}, "mean_difference": -0.0286, "mean_absolute_difference_as_percent_of_the_mean_size": 2.6, "mean_absolute_difference_in_changes_between_members_as_percent_of_their_mean_size": 7.2}, "RPBE against r²SCAN+rVV10": {"on_each_member's_sign": {"agree": 6, "disagree": 1}, "on_each_pair's_order": {"agree": 12, "disagree": 6, "too_close_to_tell": 3}, "mean_difference": 1.41, "mean_absolute_difference_as_percent_of_the_mean_size": 90.0, "mean_absolute_difference_in_changes_between_members_as_percent_of_their_mean_size": 72.1}}}, {"quantity": "the energy for the atom to leave with its ligands, in eV", "methods_and_checks": ["A model of a step in thermal atomic layer etching. Materials and reagents are varied systematically, so this pair needn't be a known or workable etch. Each value is the energy of its equation's right side less the left, so a large positive one is a very unfavourable step. What isn't in square brackets is a gas. Each gas is the one written molecule, though some would condense or form dimers, as those of Al and Ga do strongly. Plane-wave PAW DFT, with no zero-point terms. Learned potentials proposed the structures, r²SCAN+rVV10 converged them, and any other method is a single point on those. RPBE has no dispersion term, so can put a state that dispersion binds, as it does a large adsorbed molecule, far too high. This sort missed our check against whether acetylacetone etches oxide powders continuously, a little or not at all, which tests only an order. Over 9 cases, the energy of an atom's whole removal from one flat face in r²SCAN+rVV10 put 7 of 20 like pairs (35%) in the measured order, where the mark was 75% and chance gives 50%. So these energies alone don't tell which oxides an acid etches. No other acid was tested. Split afterwards, 4 of 6 pairs of one valence were right, but only 3 of the other 14. The likely reason is that these energies lack the entropy of the gas that is used up, and so favour a metal that takes more ligands. With two or more ligands on the atom, one search alone can miss a far lower form. "], "members": [{"member": "CF₃COO", "note": "[Sc with 3 CF₃COO, 3 H] → [vacancy, 3 H] + Sc(CF₃COO)₃. With 3 CF₃COO, 2 of the surface's own O have changed site. That state's energy includes this, on which the methods can differ much. By a learned potential, the surface with 3 CF₃COO on its Sc atom and 3 H on its O atoms is metastable by about 0.6 eV.", "r²SCAN+rVV10": 6.03, "HSE06-D3(BJ)": 5.96, "rev-vdW-DF2": 5.16, "RPBE": 2.17, "ωB97M-V": 6.26}, {"member": "CH₃COO", "note": "[Sc with 3 CH₃COO, 3 H] → [vacancy, 3 H] + Sc(CH₃COO)₃. With 3 CH₃COO, 2 of the surface's own O have changed site. That state's energy includes this, on which the methods can differ much. By a learned potential, the surface with 3 CH₃COO on its Sc atom and 3 H on its O atoms is metastable by about 0.8 eV.", "r²SCAN+rVV10": 5.72, "HSE06-D3(BJ)": 5.83, "rev-vdW-DF2": 4.99, "RPBE": 2.24, "ωB97M-V": 6.07}, {"member": "HCOO", "note": "[Sc with 3 HCOO, 3 H] → [vacancy, 3 H] + Sc(HCOO)₃. With 3 HCOO, 2 of the surface's own O have changed site. That state's energy includes this, on which the methods can differ much. By a learned potential, the surface with 3 HCOO on its Sc atom and 3 H on its O atoms is metastable by about 0.6 eV.", "r²SCAN+rVV10": 5.67, "HSE06-D3(BJ)": 5.73, "rev-vdW-DF2": 4.94, "RPBE": 2.58, "ωB97M-V": 5.95}, {"member": "Me₂amd", "note": "[Sc with 3 Me₂amd, 3 H] → [vacancy, 3 H] + Sc(Me₂amd)₃. With 3 Me₂amd, the Sc atom has moved 2.4 Å from its site, and is already partly removed. By a learned potential, the surface with 3 Me₂amd on its Sc atom and 3 H on its O atoms is metastable by about 1.4 eV.", "r²SCAN+rVV10": 3.91, "HSE06-D3(BJ)": 4.22, "rev-vdW-DF2": 3.22, "RPBE": -0.48, "ωB97M-V": 4.17}, {"member": "OCH₃", "note": "[Sc with 3 OCH₃, 3 H] → [vacancy, 3 H] + Sc(OCH₃)₃. With 3 OCH₃, 3 of the surface's own O have changed site. That state's energy includes this, on which the methods can differ much.", "r²SCAN+rVV10": 6.01, "HSE06-D3(BJ)": 6.0, "rev-vdW-DF2": 5.32, "RPBE": 3.13, "ωB97M-V": 6.3}, {"member": "acac", "note": "[Sc with 3 acac, 3 H] → [vacancy, 3 H] + Sc(acac)₃. With 3 acac, the Sc atom has moved 2.3 Å from its site, and is already partly removed. By a learned potential, the surface with 3 acac on its Sc atom and 3 H on its O atoms is metastable by about 1.4 eV. Its own record lists a doubt.", "r²SCAN+rVV10": 4.16, "HSE06-D3(BJ)": 4.62, "rev-vdW-DF2": 3.46, "RPBE": 0.05, "ωB97M-V": 4.48}, {"member": "hfac", "note": "[Sc with 3 hfac, 3 H] → [vacancy, 3 H] + Sc(hfac)₃. With 3 hfac, the Sc atom has moved 2.3 Å from its site, and is already partly removed. By a learned potential, the surface with 3 hfac on its Sc atom and 3 H on its O atoms is metastable by about 1.2 eV. Its own record lists a doubt.", "r²SCAN+rVV10": 5.04, "HSE06-D3(BJ)": 5.0, "rev-vdW-DF2": 4.02, "RPBE": 0.22, "ωB97M-V": 5.25}], "agreement": {"margin": 0.03, "all methods but RPBE": {"on_each_member's_sign": {"agree": 7, "disagree": 0}, "on_each_pair's_order": {"agree": 20, "disagree": 0, "too_close_to_tell": 1}}, "all methods": {"on_each_member's_sign": {"agree": 6, "disagree": 1}, "on_each_pair's_order": {"agree": 17, "disagree": 3, "too_close_to_tell": 1}}, "HSE06-D3(BJ) against r²SCAN+rVV10": {"on_each_member's_sign": {"agree": 7, "disagree": 0}, "on_each_pair's_order": {"agree": 20, "disagree": 0, "too_close_to_tell": 1}, "mean_difference": 0.117, "mean_absolute_difference_as_percent_of_the_mean_size": 2.9, "mean_absolute_difference_in_changes_between_members_as_percent_of_their_mean_size": 22.4}, "rev-vdW-DF2 against r²SCAN+rVV10": {"on_each_member's_sign": {"agree": 7, "disagree": 0}, "on_each_pair's_order": {"agree": 20, "disagree": 0, "too_close_to_tell": 1}, "mean_difference": -0.776, "mean_absolute_difference_as_percent_of_the_mean_size": 14.9, "mean_absolute_difference_in_changes_between_members_as_percent_of_their_mean_size": 12.8}, "ωB97M-V against r²SCAN+rVV10": {"on_each_member's_sign": {"agree": 7, "disagree": 0}, "on_each_pair's_order": {"agree": 20, "disagree": 0, "too_close_to_tell": 1}, "mean_difference": 0.277, "mean_absolute_difference_as_percent_of_the_mean_size": 5.3, "mean_absolute_difference_in_changes_between_members_as_percent_of_their_mean_size": 5.9}, "RPBE against r²SCAN+rVV10": {"on_each_member's_sign": {"agree": 6, "disagree": 1}, "on_each_pair's_order": {"agree": 17, "disagree": 3, "too_close_to_tell": 1}, "mean_difference": -3.8, "mean_absolute_difference_as_percent_of_the_mean_size": 72.9, "mean_absolute_difference_in_changes_between_members_as_percent_of_their_mean_size": 84.3}}}, {"quantity": "the energy of the whole removal from this site, in eV", "methods_and_checks": ["A model of a step in thermal atomic layer etching. Materials and reagents are varied systematically, so this pair needn't be a known or workable etch. Each value is the energy of its equation's right side less the left, so a large positive one is a very unfavourable step. What isn't in square brackets is a gas. Each gas is the one written molecule, though some would condense or form dimers, as those of Al and Ga do strongly. Plane-wave PAW DFT, with no zero-point terms. Learned potentials proposed the structures, r²SCAN+rVV10 converged them, and any other method is a single point on those. RPBE has no dispersion term, so can put a state that dispersion binds, as it does a large adsorbed molecule, far too high. This sort missed our check against whether acetylacetone etches oxide powders continuously, a little or not at all, which tests only an order. Over 9 cases, the energy of an atom's whole removal from one flat face in r²SCAN+rVV10 put 7 of 20 like pairs (35%) in the measured order, where the mark was 75% and chance gives 50%. So these energies alone don't tell which oxides an acid etches. No other acid was tested. Split afterwards, 4 of 6 pairs of one valence were right, but only 3 of the other 14. The likely reason is that these energies lack the entropy of the gas that is used up, and so favour a metal that takes more ligands. With two or more ligands on the atom, one search alone can miss a far lower form. "], "members": [{"member": "CF₃COO", "note": "[surface] + 3 CF₃COOH → [vacancy, 3 H] + Sc(CF₃COO)₃.", "r²SCAN+rVV10": -0.61, "HSE06-D3(BJ)": -0.32, "rev-vdW-DF2": -0.46, "RPBE": -0.52, "ωB97M-V": -0.5}, {"member": "CH₃COO", "note": "[surface] + 3 CH₃COOH → [vacancy, 3 H] + Sc(CH₃COO)₃.", "r²SCAN+rVV10": -0.81, "HSE06-D3(BJ)": -0.52, "rev-vdW-DF2": -0.65, "RPBE": -0.67, "ωB97M-V": -0.71}, {"member": "HCOO", "note": "[surface] + 3 HCOOH → [vacancy, 3 H] + Sc(HCOO)₃.", "r²SCAN+rVV10": -0.61, "HSE06-D3(BJ)": -0.3, "rev-vdW-DF2": -0.44, "RPBE": -0.49, "ωB97M-V": -0.51}, {"member": "Me₂amd", "note": "[surface] + 3 H(Me₂amd) → [vacancy, 3 H] + Sc(Me₂amd)₃.", "r²SCAN+rVV10": 0.85, "HSE06-D3(BJ)": 0.93, "rev-vdW-DF2": 0.88, "RPBE": 1.09, "ωB97M-V": 0.88}, {"member": "OCH₃", "note": "[surface] + 3 CH₃OH → [vacancy, 3 H] + Sc(OCH₃)₃.", "r²SCAN+rVV10": 1.4, "HSE06-D3(BJ)": 1.57, "rev-vdW-DF2": 1.25, "RPBE": 0.98, "ωB97M-V": 1.5}, {"member": "acac", "note": "[surface] + 3 Hacac → [vacancy, 3 H] + Sc(acac)₃. Its own record lists a doubt.", "r²SCAN+rVV10": -1.5, "HSE06-D3(BJ)": -1.27, "rev-vdW-DF2": -1.27, "RPBE": -1.13, "ωB97M-V": -1.6}, {"member": "hfac", "note": "[surface] + 3 Hhfac → [vacancy, 3 H] + Sc(hfac)₃. Its own record lists a doubt.", "r²SCAN+rVV10": -1.89, "HSE06-D3(BJ)": -1.62, "rev-vdW-DF2": -1.64, "RPBE": -1.45, "ωB97M-V": -1.9}], "agreement": {"margin": 0.03, "all methods but RPBE": {"on_each_member's_sign": {"agree": 7, "disagree": 0}, "on_each_pair's_order": {"agree": 20, "disagree": 0, "too_close_to_tell": 1}}, "all methods": {"on_each_member's_sign": {"agree": 7, "disagree": 0}, "on_each_pair's_order": {"agree": 19, "disagree": 1, "too_close_to_tell": 1}}, "HSE06-D3(BJ) against r²SCAN+rVV10": {"on_each_member's_sign": {"agree": 7, "disagree": 0}, "on_each_pair's_order": {"agree": 20, "disagree": 0, "too_close_to_tell": 1}, "mean_difference": 0.234, "mean_absolute_difference_as_percent_of_the_mean_size": 21.4, "mean_absolute_difference_in_changes_between_members_as_percent_of_their_mean_size": 6.7}, "rev-vdW-DF2 against r²SCAN+rVV10": {"on_each_member's_sign": {"agree": 7, "disagree": 0}, "on_each_pair's_order": {"agree": 20, "disagree": 0, "too_close_to_tell": 1}, "mean_difference": 0.12, "mean_absolute_difference_as_percent_of_the_mean_size": 14.9, "mean_absolute_difference_in_changes_between_members_as_percent_of_their_mean_size": 11.0}, "ωB97M-V against r²SCAN+rVV10": {"on_each_member's_sign": {"agree": 7, "disagree": 0}, "on_each_pair's_order": {"agree": 20, "disagree": 0, "too_close_to_tell": 1}, "mean_difference": 0.0471, "mean_absolute_difference_as_percent_of_the_mean_size": 7.2, "mean_absolute_difference_in_changes_between_members_as_percent_of_their_mean_size": 6.2}, "RPBE against r²SCAN+rVV10": {"on_each_member's_sign": {"agree": 7, "disagree": 0}, "on_each_pair's_order": {"agree": 19, "disagree": 1, "too_close_to_tell": 1}, "mean_difference": 0.14, "mean_absolute_difference_as_percent_of_the_mean_size": 23.7, "mean_absolute_difference_in_changes_between_members_as_percent_of_their_mean_size": 22.1}}}, {"quantity": "the energy of the whole removal from the bulk crystal, in eV", "methods_and_checks": ["A model of a step in thermal atomic layer etching. Materials and reagents are varied systematically, so this pair needn't be a known or workable etch. Each value is the energy of its equation's right side less the left, so a large positive one is a very unfavourable step. What isn't in square brackets is a gas. Each gas is the one written molecule, though some would condense or form dimers, as those of Al and Ga do strongly. Plane-wave PAW DFT, with no zero-point terms. Learned potentials proposed the structures, r²SCAN+rVV10 converged them, and any other method is a single point on those. RPBE has no dispersion term, so can put a state that dispersion binds, as it does a large adsorbed molecule, far too high. This sort missed our check against whether acetylacetone etches oxide powders continuously, a little or not at all, which tests only an order. Over 9 cases, the energy of an atom's whole removal from one flat face in r²SCAN+rVV10 put 7 of 20 like pairs (35%) in the measured order, where the mark was 75% and chance gives 50%. So these energies alone don't tell which oxides an acid etches. No other acid was tested. Split afterwards, 4 of 6 pairs of one valence were right, but only 3 of the other 14. The likely reason is that these energies lack the entropy of the gas that is used up, and so favour a metal that takes more ligands. With two or more ligands on the atom, one search alone can miss a far lower form. "], "members": [{"member": "CF₃COO", "note": "[Sc's share of the crystal] + 3 CF₃COOH → Sc(CF₃COO)₃ + 1.5 H₂O.", "r²SCAN+rVV10": 0.76, "HSE06-D3(BJ)": 1.01, "rev-vdW-DF2": 0.71, "RPBE": 0.16, "ωB97M-V": 0.83}, {"member": "CH₃COO", "note": "[Sc's share of the crystal] + 3 CH₃COOH → Sc(CH₃COO)₃ + 1.5 H₂O.", "r²SCAN+rVV10": 0.56, "HSE06-D3(BJ)": 0.81, "rev-vdW-DF2": 0.51, "RPBE": 0.01, "ωB97M-V": 0.62}, {"member": "HCOO", "note": "[Sc's share of the crystal] + 3 HCOOH → Sc(HCOO)₃ + 1.5 H₂O.", "r²SCAN+rVV10": 0.77, "HSE06-D3(BJ)": 1.02, "rev-vdW-DF2": 0.73, "RPBE": 0.19, "ωB97M-V": 0.82}, {"member": "Me₂amd", "note": "[Sc's share of the crystal] + 3 H(Me₂amd) → Sc(Me₂amd)₃ + 1.5 H₂O.", "r²SCAN+rVV10": 2.23, "HSE06-D3(BJ)": 2.26, "rev-vdW-DF2": 2.05, "RPBE": 1.76, "ωB97M-V": 2.22}, {"member": "OCH₃", "note": "[Sc's share of the crystal] + 3 CH₃OH → Sc(OCH₃)₃ + 1.5 H₂O.", "r²SCAN+rVV10": 2.77, "HSE06-D3(BJ)": 2.9, "rev-vdW-DF2": 2.41, "RPBE": 1.65, "ωB97M-V": 2.84}, {"member": "acac", "note": "[Sc's share of the crystal] + 3 Hacac → Sc(acac)₃ + 1.5 H₂O. Its own record lists a doubt.", "r²SCAN+rVV10": -0.13, "HSE06-D3(BJ)": 0.06, "rev-vdW-DF2": -0.1, "RPBE": -0.45, "ωB97M-V": -0.27}, {"member": "hfac", "note": "[Sc's share of the crystal] + 3 Hhfac → Sc(hfac)₃ + 1.5 H₂O. Its own record lists a doubt.", "r²SCAN+rVV10": -0.52, "HSE06-D3(BJ)": -0.29, "rev-vdW-DF2": -0.47, "RPBE": -0.78, "ωB97M-V": -0.57}], "agreement": {"margin": 0.03, "all methods but RPBE": {"on_each_member's_sign": {"agree": 6, "disagree": 1}, "on_each_pair's_order": {"agree": 20, "disagree": 0, "too_close_to_tell": 1}}, "all methods": {"on_each_member's_sign": {"agree": 5, "disagree": 1, "too_close_to_tell": 1}, "on_each_pair's_order": {"agree": 19, "disagree": 1, "too_close_to_tell": 1}}, "HSE06-D3(BJ) against r²SCAN+rVV10": {"on_each_member's_sign": {"agree": 6, "disagree": 1}, "on_each_pair's_order": {"agree": 20, "disagree": 0, "too_close_to_tell": 1}, "mean_difference": 0.19, "mean_absolute_difference_as_percent_of_the_mean_size": 17.2, "mean_absolute_difference_in_changes_between_members_as_percent_of_their_mean_size": 6.5}, "rev-vdW-DF2 against r²SCAN+rVV10": {"on_each_member's_sign": {"agree": 7, "disagree": 0}, "on_each_pair's_order": {"agree": 20, "disagree": 0, "too_close_to_tell": 1}, "mean_difference": -0.0857, "mean_absolute_difference_as_percent_of_the_mean_size": 9.8, "mean_absolute_difference_in_changes_between_members_as_percent_of_their_mean_size": 11.2}, "ωB97M-V against r²SCAN+rVV10": {"on_each_member's_sign": {"agree": 7, "disagree": 0}, "on_each_pair's_order": {"agree": 20, "disagree": 0, "too_close_to_tell": 1}, "mean_difference": 0.00714, "mean_absolute_difference_as_percent_of_the_mean_size": 5.8, "mean_absolute_difference_in_changes_between_members_as_percent_of_their_mean_size": 6.4}, "RPBE against r²SCAN+rVV10": {"on_each_member's_sign": {"agree": 6, "disagree": 0, "too_close_to_tell": 1}, "on_each_pair's_order": {"agree": 19, "disagree": 1, "too_close_to_tell": 1}, "mean_difference": -0.557, "mean_absolute_difference_as_percent_of_the_mean_size": 50.4, "mean_absolute_difference_in_changes_between_members_as_percent_of_their_mean_size": 22.0}}}]}